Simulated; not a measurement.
{"material": "amorphous Al₀.₅Si₀.₅O₀.₇N₀.₇ on GaN", "family": "amorphous insulators on GaN and silicon carbide", "design": {"channel": "GaN", "host": "Al", "guest": "Si", "share": 0.5, "nitrogen": 0.5}, "what": "one periodic stack of amorphous Al₀.₅Si₀.₅O₀.₇N₀.₇ and GaN(0001), with two interfaces", "formula": "Al29Ga120H18N165O43Si29", "method": "Quenched from the melt with the learned potential PET-MAD, and partly relaxed in r²SCAN with the channel's inner planes held. The barriers use this stack's line-up, HSE06 edges for the channel, and dielectric-dependent PBE0 edges for the vibrating glass. The channel is two mirrored halves, whose backs are capped with hydrogen and face each other across a gap.", "check_against_measurements": {"summary": "Barriers for holes were compared with 18 photoemission values from three groups, mostly of simple oxides on GaN. A change of insulator within one group's values was 0.63 eV off, against 1.03 eV for predicting no change, but among the metal oxides alone it was hardly better than predicting no change. Barriers for electrons failed the same check (1.6 eV off, no better than no change), and oxynitrides, the interface's own dipole and the other properties are unchecked.", "properties": {"barrier for holes": {"bar": "missed, with an error in a change of 0.63 eV, where 0.5 was allowed and predicting no change gives 1.03", "least_change_taken_as_resolved": "0.65 eV"}}, "failed": {"barrier for electrons": "an error in a change of 1.63 eV, against a bar of 0.50 and 1.60 for predicting no change"}}, "known_limit": "Against 12 measured cases on GaN and SiC, ten of this method's conduction edges were within about 0.8 eV, as often high as low. MgO's was about 3 eV too low, and that of an oxide of Al and Ti 1.5 eV too high. So a change in the barrier for electrons between insulators was no better than predicting none.", "caveats": ["By our own rule, a cell is partly crystallised if its cations' strongest Bragg peak is over half a perfect crystal's. Glassy ones have 0.15 to 0.4 of it, and some lie between.", "The hybrid's gaps of these glasses can miss those of real films by about 2 eV either way. Silica's is 9.9 eV against a measured 8.9 (Afanas'ev and Stesmans, 2000), and MgO's barriers on GaN are 2.3 eV for holes and 0.1 for electrons, against a measured 1.2 and 2.8 (Supardan and colleagues, 2019)."], "against_photoemission": "This very pair wasn't compared. In the check's Al₂O₃ on GaN, the insulator's conduction edge over the channel's valence edge is 0.13 eV above the median of 3 series of measurements (whose values span 0.8 eV), and the barrier for holes is within 0.1 eV of the median of 2 series of measurements (whose values span 0.8 eV). In the check's Al₀.₆₄Ti₀.₃₆O₁.₆₈ on GaN, the insulator's conduction edge over the channel's valence edge is 1.55 eV above one group's measured value, and the barrier for holes is 0.66 eV above one group's measured value. In the check's SiO₂ on GaN, the barrier for holes is within 0.1 eV of the median of 2 series of measurements (whose values span 1.2 eV). In the check's Si₃N₄ on GaN, the barrier for holes is 0.53 eV above one group's measured value. Nitrogen moves the valence edge, and this design may miss by another amount.", "quench_ps": 13.8, "partly_crystallised": false, "strongest_bragg_peak_of_the_cations": 0.172, "barriers_ev": {"electrons": 3.12, "holes": -0.419}, "r2scan_gap_at_one_k_point_ev": 0.113, "largest_force_left_ev_angstrom": 0.058, "structure_from_learned_potential": {"lattice_angstrom": [[9.567, 5.524, 0.0], [-9.567, 5.524, 0.0], [0.0, 0.0, 47.621]], "sites_fractional": [["Ga", 0.9974, 0.5025, 0.5858], ["Ga", 0.1621, 0.8288, 0.5862], ["Ga", 0.0022, 0.9999, 0.5903], ["Ga", 0.1674, 0.33, 0.5866], ["Ga", 0.3269, 0.6607, 0.5898], ["Ga", 0.3324, 0.163, 0.5875], ["Ga", 0.498, 0.4967, 0.5892], ["Ga", 0.6626, 0.8252, 0.5932], ["Ga", 0.4997, 0.9985, 0.5892], ["Ga", 0.6629, 0.3332, 0.5896], ["Ga", 0.8343, 0.669, 0.5907], ["Ga", 0.8327, 0.1652, 0.5832], ["N", 0.1688, 0.6665, 0.5742], ["N", 0.334, 0.9957, 0.5752], ["N", 0.1652, 0.1627, 0.5742], ["N", 0.3309, 0.4993, 0.5749], ["N", 0.4985, 0.8297, 0.5779], ["N", 0.4983, 0.33, 0.5749], ["N", 0.6665, 0.6664, 0.5765], ["N", 0.8296, 0.9955, 0.5775], ["N", 0.6664, 0.1675, 0.5758], ["N", 0.8268, 0.4982, 0.5756], ["N", 0.9966, 0.832, 0.5745], ["N", 0.9991, 0.3328, 0.5757], ["Ga", 0.1684, 0.6675, 0.5336], ["Ga", 0.3335, 0.9996, 0.5341], ["Ga", 0.1663, 0.1653, 0.5339], ["Ga", 0.334, 0.5007, 0.5343], ["Ga", 0.5002, 0.8323, 0.5356], ["Ga", 0.4998, 0.3334, 0.5343], ["Ga", 0.667, 0.6669, 0.5354], ["Ga", 0.8328, 0.9969, 0.5347], ["Ga", 0.6653, 0.1673, 0.5339], ["Ga", 0.8313, 0.5003, 0.5345], ["Ga", 0.9987, 0.8327, 0.5343], ["Ga", 0.0013, 0.3343, 0.5335], ["N", 0.0, 0.5, 0.5212], ["N", 0.1667, 0.8333, 0.5212], ["N", 0.0, 0.0, 0.5212], ["N", 0.1667, 0.3333, 0.5212], ["N", 0.3333, 0.6667, 0.5212], ["N", 0.3333, 0.1667, 0.5212], ["N", 0.5, 0.5, 0.5212], ["N", 0.6667, 0.8333, 0.5212], ["N", 0.5, 0.0, 0.5212], ["N", 0.6667, 0.3333, 0.5212], ["N", 0.8333, 0.6667, 0.5212], ["N", 0.8333, 0.1667, 0.5212], ["Ga", 0.0, 0.5, 0.4801], ["Ga", 0.1667, 0.8333, 0.4801], ["Ga", 0.0, 0.0, 0.4801], ["Ga", 0.1667, 0.3333, 0.4801], ["Ga", 0.3333, 0.6667, 0.4801], ["Ga", 0.3333, 0.1667, 0.4801], ["Ga", 0.5, 0.5, 0.4801], ["Ga", 0.6667, 0.8333, 0.4801], ["Ga", 0.5, 0.0, 0.4801], ["Ga", 0.6667, 0.3333, 0.4801], ["Ga", 0.8333, 0.6667, 0.4801], ["Ga", 0.8333, 0.1667, 0.4801], ["N", 0.1667, 0.6667, 0.4667], ["N", 0.3333, 1.0, 0.4667], ["N", 0.1667, 0.1667, 0.4667], ["N", 0.3333, 0.5, 0.4667], ["N", 0.5, 0.8333, 0.4667], ["N", 0.5, 0.3333, 0.4667], ["N", 0.6667, 0.6667, 0.4667], ["N", 0.8333, 1.0, 0.4667], ["N", 0.6667, 0.1667, 0.4667], ["N", 0.8333, 0.5, 0.4667], ["N", 0.0, 0.8333, 0.4667], ["N", 1.0, 0.3333, 0.4667], ["Ga", 0.1667, 0.6667, 0.4256], ["Ga", 0.3333, 1.0, 0.4256], ["Ga", 0.1667, 0.1667, 0.4256], ["Ga", 0.3333, 0.5, 0.4256], ["Ga", 0.5, 0.8333, 0.4256], ["Ga", 0.5, 0.3333, 0.4256], ["Ga", 0.6667, 0.6667, 0.4256], ["Ga", 0.8333, 1.0, 0.4256], ["Ga", 0.6667, 0.1667, 0.4256], ["Ga", 0.8333, 0.5, 0.4256], ["Ga", 0.0, 0.8333, 0.4256], ["Ga", 1.0, 0.3333, 0.4256], ["N", 0.0, 0.5, 0.4121], ["N", 0.1667, 0.8333, 0.4121], ["N", 0.0, 0.0, 0.4121], ["N", 0.1667, 0.3333, 0.4121], ["N", 0.3333, 0.6667, 0.4121], ["N", 0.3333, 0.1667, 0.4121], ["N", 0.5, 0.5, 0.4121], ["N", 0.6667, 0.8333, 0.4121], ["N", 0.5, 0.0, 0.4121], ["N", 0.6667, 0.3333, 0.4121], ["N", 0.8333, 0.6667, 0.4121], ["N", 0.8333, 0.1667, 0.4121], ["Ga", 0.0, 0.5, 0.371], ["Ga", 0.1667, 0.8333, 0.371], ["Ga", 0.0, 0.0, 0.371], ["Ga", 0.1667, 0.3333, 0.371], ["Ga", 0.3333, 0.6667, 0.371], ["Ga", 0.3333, 0.1667, 0.371], ["Ga", 0.5, 0.5, 0.371], ["Ga", 0.6667, 0.8333, 0.371], ["Ga", 0.5, 0.0, 0.371], ["Ga", 0.6667, 0.3333, 0.371], ["Ga", 0.8333, 0.6667, 0.371], ["Ga", 0.8333, 0.1667, 0.371], ["N", 0.1667, 0.6667, 0.3576], ["N", 0.3333, 1.0, 0.3576], ["N", 0.1667, 0.1667, 0.3576], ["N", 0.3333, 0.5, 0.3576], ["N", 0.5, 0.8333, 0.3576], ["N", 0.5, 0.3333, 0.3576], ["N", 0.6667, 0.6667, 0.3576], ["N", 0.8333, 1.0, 0.3576], ["N", 0.6667, 0.1667, 0.3576], ["N", 0.8333, 0.5, 0.3576], ["N", 0.0, 0.8333, 0.3576], ["N", 1.0, 0.3333, 0.3576], ["H", 0.3333, 1.0, 0.3362], ["H", 0.1667, 0.1667, 0.3362], ["H", 0.3333, 0.5, 0.3362], ["H", 0.5, 0.8333, 0.3362], ["H", 0.6667, 0.6667, 0.3362], ["H", 0.6667, 0.1667, 0.3362], ["H", 0.8333, 0.5, 0.3362], ["H", 0.0, 0.8333, 0.3362], ["H", 1.0, 0.3333, 0.3362], ["Ga", 0.0025, 0.5059, 0.0013], ["Ga", 0.1686, 0.8424, 0.0021], ["Ga", 0.0031, 0.0068, 0.9997], ["Ga", 0.1663, 0.339, 0.0004], ["Ga", 0.339, 0.6649, 0.9989], ["Ga", 0.3364, 0.1717, 0.003], ["Ga", 0.506, 0.4976, 0.0006], ["Ga", 0.6695, 0.831, 0.9997], ["Ga", 0.5082, 0.0003, 0.9992], ["Ga", 0.6668, 0.3267, 0.0007], ["Ga", 0.8354, 0.6691, 0.9969], ["Ga", 0.8349, 0.1697, 0.0023], ["N", 0.1739, 0.6736, 0.0128], ["N", 0.3416, 0.0038, 0.0125], ["N", 0.1712, 0.1745, 0.0148], ["N", 0.3394, 0.5009, 0.0133], ["N", 0.5024, 0.8319, 0.0124], ["N", 0.5042, 0.334, 0.0147], ["N", 0.6705, 0.6661, 0.013], ["N", 0.8329, 0.9979, 0.0134], ["N", 0.6658, 0.1626, 0.0154], ["N", 0.8332, 0.5012, 0.012], ["N", 0.9978, 0.8348, 0.0136], ["N", 0.003, 0.3406, 0.0149], ["Ga", 0.1681, 0.6674, 0.0545], ["Ga", 0.3352, 0.0005, 0.0547], ["Ga", 0.1668, 0.1677, 0.0552], ["Ga", 0.3341, 0.4998, 0.0545], ["Ga", 0.5005, 0.8332, 0.0542], ["Ga", 0.5008, 0.3339, 0.0553], ["Ga", 0.6678, 0.6668, 0.0543], ["Ga", 0.8333, 0.9993, 0.0545], ["Ga", 0.6663, 0.166, 0.0554], ["Ga", 0.8331, 0.5006, 0.0541], ["Ga", 0.9984, 0.8331, 0.0545], ["Ga", 0.0006, 0.3342, 0.0553], ["N", 0.0, 0.5, 0.068], ["N", 0.1667, 0.8333, 0.068], ["N", 0.0, 0.0, 0.068], ["N", 0.1667, 0.3333, 0.068], ["N", 0.3333, 0.6667, 0.068], ["N", 0.3333, 0.1667, 0.068], ["N", 0.5, 0.5, 0.068], ["N", 0.6667, 0.8333, 0.068], ["N", 0.5, 0.0, 0.068], ["N", 0.6667, 0.3333, 0.068], ["N", 0.8333, 0.6667, 0.068], ["N", 0.8333, 0.1667, 0.068], ["Ga", 0.0, 0.5, 0.1091], ["Ga", 0.1667, 0.8333, 0.1091], ["Ga", 0.0, 0.0, 0.1091], ["Ga", 0.1667, 0.3333, 0.1091], ["Ga", 0.3333, 0.6667, 0.1091], ["Ga", 0.3333, 0.1667, 0.1091], ["Ga", 0.5, 0.5, 0.1091], ["Ga", 0.6667, 0.8333, 0.1091], ["Ga", 0.5, 0.0, 0.1091], ["Ga", 0.6667, 0.3333, 0.1091], ["Ga", 0.8333, 0.6667, 0.1091], ["Ga", 0.8333, 0.1667, 0.1091], ["N", 0.1667, 0.6667, 0.1225], ["N", 0.3333, 1.0, 0.1225], ["N", 0.1667, 0.1667, 0.1225], ["N", 0.3333, 0.5, 0.1225], ["N", 0.5, 0.8333, 0.1225], ["N", 0.5, 0.3333, 0.1225], ["N", 0.6667, 0.6667, 0.1225], ["N", 0.8333, 1.0, 0.1225], ["N", 0.6667, 0.1667, 0.1225], ["N", 0.8333, 0.5, 0.1225], ["N", 0.0, 0.8333, 0.1225], ["N", 1.0, 0.3333, 0.1225], ["Ga", 0.1667, 0.6667, 0.1636], ["Ga", 0.3333, 1.0, 0.1636], ["Ga", 0.1667, 0.1667, 0.1636], ["Ga", 0.3333, 0.5, 0.1636], ["Ga", 0.5, 0.8333, 0.1636], ["Ga", 0.5, 0.3333, 0.1636], ["Ga", 0.6667, 0.6667, 0.1636], ["Ga", 0.8333, 1.0, 0.1636], ["Ga", 0.6667, 0.1667, 0.1636], ["Ga", 0.8333, 0.5, 0.1636], ["Ga", 0.0, 0.8333, 0.1636], ["Ga", 1.0, 0.3333, 0.1636], ["N", 0.0, 0.5, 0.1771], ["N", 0.1667, 0.8333, 0.1771], ["N", 0.0, 0.0, 0.1771], ["N", 0.1667, 0.3333, 0.1771], ["N", 0.3333, 0.6667, 0.1771], ["N", 0.3333, 0.1667, 0.1771], ["N", 0.5, 0.5, 0.1771], ["N", 0.6667, 0.8333, 0.1771], ["N", 0.5, 0.0, 0.1771], ["N", 0.6667, 0.3333, 0.1771], ["N", 0.8333, 0.6667, 0.1771], ["N", 0.8333, 0.1667, 0.1771], ["Ga", 0.0, 0.5, 0.2182], ["Ga", 0.1667, 0.8333, 0.2182], ["Ga", 0.0, 0.0, 0.2182], ["Ga", 0.1667, 0.3333, 0.2182], ["Ga", 0.3333, 0.6667, 0.2182], ["Ga", 0.3333, 0.1667, 0.2182], ["Ga", 0.5, 0.5, 0.2182], ["Ga", 0.6667, 0.8333, 0.2182], ["Ga", 0.5, 0.0, 0.2182], ["Ga", 0.6667, 0.3333, 0.2182], ["Ga", 0.8333, 0.6667, 0.2182], ["Ga", 0.8333, 0.1667, 0.2182], ["N", 0.1667, 0.6667, 0.2316], ["N", 0.3333, 1.0, 0.2316], ["N", 0.1667, 0.1667, 0.2316], ["N", 0.3333, 0.5, 0.2316], ["N", 0.5, 0.8333, 0.2316], ["N", 0.5, 0.3333, 0.2316], ["N", 0.6667, 0.6667, 0.2316], ["N", 0.8333, 1.0, 0.2316], ["N", 0.6667, 0.1667, 0.2316], ["N", 0.8333, 0.5, 0.2316], ["N", 0.0, 0.8333, 0.2316], ["N", 1.0, 0.3333, 0.2316], ["H", 0.3333, 1.0, 0.253], ["H", 0.1667, 0.1667, 0.253], ["H", 0.3333, 0.5, 0.253], ["H", 0.5, 0.8333, 0.253], ["H", 0.6667, 0.6667, 0.253], ["H", 0.6667, 0.1667, 0.253], ["H", 0.8333, 0.5, 0.253], ["H", 0.0, 0.8333, 0.253], ["H", 1.0, 0.3333, 0.253], ["O", 0.4887, 0.2099, 0.8257], ["O", 0.2048, 0.4603, 0.7795], ["N", 0.84, 0.6312, 0.7605], ["O", 0.1795, 0.0263, 0.9165], ["O", 0.1725, 0.3078, 0.6249], ["O", 0.6619, 0.2811, 0.8675], ["N", 0.7753, 0.2322, 0.8203], ["N", 0.3398, 0.6433, 0.9573], ["N", 0.4378, 0.0398, 0.8923], ["N", 0.4526, 0.1768, 0.6868], ["O", 0.8166, 0.3018, 0.6915], ["Si", 0.3008, 0.412, 0.6995], ["Si", 0.5416, 0.358, 0.702], ["N", 0.9169, 0.7722, 0.8306], ["O", 0.5708, 0.099, 0.7314], ["Si", 0.4956, 0.045, 0.7013], ["O", 0.3099, 0.9062, 0.7708], ["Al", 0.1692, 0.0553, 0.7586], ["O", 0.5515, 0.9847, 0.9582], ["Si", 0.3879, 0.3069, 0.7546], ["N", 0.6161, 0.264, 0.9632], ["N", 0.6948, 0.5363, 0.8263], ["O", 0.6412, 0.3251, 0.6301], ["Si", 0.1694, 0.0415, 0.9493], ["Si", 0.8296, 0.1571, 0.8957], ["Si", 0.3967, 0.3321, 0.8918], ["Si", 0.5777, 0.2055, 0.8963], ["Al", 0.0018, 0.6465, 0.7439], ["Si", 0.2479, 0.1205, 0.6918], ["Si", 0.843, 0.6105, 0.8482], ["O", 0.3518, 0.9001, 0.7055], ["N", 0.3406, 0.3432, 0.8183], ["Al", 0.2507, 0.9443, 0.897], ["Al", 0.0524, 0.2334, 0.6538], ["O", 0.3114, 0.3697, 0.9145], ["O", 0.2136, 0.7685, 0.869], ["Si", 0.9787, 0.8971, 0.712], ["Si", 0.1641, 0.9866, 0.6384], ["N", 0.7783, 0.36, 0.766], ["N", 0.9905, 0.4929, 0.7252], ["Si", 0.076, 0.8603, 0.8128], ["Al", 0.1864, 0.824, 0.6913], ["O", 0.142, 0.8316, 0.6256], ["O", 0.1593, 0.6553, 0.7615], ["N", 0.5392, 0.4094, 0.7735], ["O", 0.1986, 0.4268, 0.721], ["O", 0.4031, 0.7487, 0.7953], ["Si", 0.1232, 0.6471, 0.8438], ["O", 0.6218, 0.6613, 0.9137], ["Si", 0.8951, 0.1636, 0.8114], ["N", 0.5768, 0.0902, 0.7885], ["Al", 0.6266, 0.6231, 0.8773], ["O", 0.0155, 0.5427, 0.6225], ["Al", 0.7109, 0.4945, 0.6488], ["Al", 0.6602, 0.9873, 0.6467], ["Si", 0.5784, 0.1213, 0.8234], ["N", 0.4849, 0.484, 0.6281], ["N", 0.134, 0.0504, 0.7195], ["Al", 0.9919, 0.1909, 0.9486], ["O", 0.3022, 0.198, 0.8722], ["N", 0.8567, 0.1246, 0.6547], ["Al", 0.5616, 0.7694, 0.8058], ["O", 0.8751, 0.5299, 0.6665], ["Si", 0.161, 0.53, 0.9482], ["Al", 0.5267, 0.3933, 0.8127], ["Si", 0.8585, 0.7929, 0.7675], ["N", 0.8326, 0.6756, 0.9554], ["N", 0.5175, 0.476, 0.9588], ["Si", 0.7442, 0.7082, 0.8196], ["Al", 0.3292, 0.3195, 0.6402], ["Al", 0.497, 0.8078, 0.9419], ["N", 0.154, 0.7481, 0.814], ["Si", 0.2107, 0.3333, 0.7963], ["O", 0.6323, 0.7731, 0.9597], ["O", 0.157, 0.5296, 0.9145], ["N", 0.5115, 0.3019, 0.9125], ["Al", 0.8644, 0.0531, 0.7456], ["Al", 0.496, 0.1634, 0.645], ["Si", 0.7911, 0.1441, 0.6862], ["Al", 0.2389, 0.6948, 0.9], ["N", 0.9263, 0.278, 0.8706], ["O", 0.428, 0.7923, 0.9058], ["Al", 0.1379, 0.4898, 0.7479], ["Si", 0.9988, 0.6474, 0.6435], ["N", 0.6743, 0.408, 0.7236], ["Si", 0.5037, 0.3073, 0.9478], ["Al", 0.4579, 0.0559, 0.7606], ["O", 0.1521, 0.7754, 0.9176], ["Al", 0.0213, 0.7224, 0.9449], ["N", 0.1358, 0.6636, 0.6699], ["O", 0.5868, 0.4564, 0.6746], ["O", 0.0469, 0.5756, 0.9608], ["N", 0.326, 0.145, 0.6281], ["Al", 0.088, 0.3607, 0.8518], ["Si", 0.7449, 0.2178, 0.7831], ["Al", 0.4848, 0.6322, 0.6454], ["Si", 0.2651, 0.7632, 0.7869], ["O", 0.0822, 0.4125, 0.6648], ["Si", 0.2268, 0.5746, 0.6601], ["O", 0.9459, 0.1508, 0.9146], ["Si", 0.6992, 0.4603, 0.7583], ["N", 0.221, 0.2374, 0.7688], ["N", 0.7138, 0.7661, 0.7887], ["Al", 0.7395, 0.9271, 0.8535], ["N", 0.7074, 0.9903, 0.8846], ["N", 0.1891, 0.9709, 0.6721], ["N", 0.0436, 0.0656, 0.9623], ["N", 0.8485, 0.6744, 0.6317], ["N", 0.6353, 0.7439, 0.8425], ["N", 0.6573, 0.8177, 0.6355], ["O", 0.3263, 0.644, 0.6304], ["O", 0.3348, 0.1788, 0.9611], ["N", 0.2289, 0.2584, 0.6756], ["Si", 0.6874, 0.1649, 0.9494], ["Al", 0.9797, 0.474, 0.6863], ["Si", 0.6709, 0.6513, 0.945], ["O", 0.1456, 0.8867, 0.9637], ["O", 0.8585, 0.1236, 0.7145], ["N", 0.8698, 0.8932, 0.7389], ["O", 0.0403, 0.779, 0.7164], ["N", 0.8551, 0.1494, 0.7757], ["N", 0.4058, 0.3652, 0.7192], ["N", 0.0658, 0.2687, 0.8188], ["N", 0.3594, 0.5573, 0.6763], ["N", 0.7091, 0.1943, 0.9146], ["Al", 0.8298, 0.3478, 0.8528], ["O", 0.7909, 0.6363, 0.8782], ["Al", 0.3432, 0.4605, 0.9453], ["O", 0.8356, 0.0125, 0.8252], ["N", 0.0164, 0.994, 0.6298], ["Al", 0.8029, 0.3516, 0.7275], ["N", 0.9463, 0.5404, 0.8495], ["O", 0.4824, 0.4639, 0.8716], ["Al", 0.8524, 0.8455, 0.6469], ["O", 0.1883, 0.0064, 0.8275], ["N", 0.0358, 0.8959, 0.7796], ["O", 0.5334, 0.9817, 0.8423], ["O", 0.536, 0.0333, 0.6282], ["Al", 0.3083, 0.1781, 0.836], ["O", 0.1868, 0.5427, 0.8486], ["N", 0.1524, 0.3751, 0.9601], ["O", 0.3659, 0.1438, 0.7522], ["N", 0.8364, 0.1903, 0.9641], ["N", 0.6155, 0.0344, 0.6806], ["Al", 0.5228, 0.9451, 0.8803], ["O", 0.8926, 0.8584, 0.6828]]}, "structure_after_r2scan": {"lattice_angstrom": [[9.567, 5.524, 0.0], [-9.567, 5.524, 0.0], [0.0, 0.0, 47.621]], "sites_fractional": [["Ga", 0.9972, 0.5028, 0.5862], ["Ga", 0.1618, 0.8289, 0.5867], ["Ga", 0.0023, 0.9997, 0.5904], ["Ga", 0.1668, 0.3305, 0.5871], ["Ga", 0.3264, 0.6609, 0.5901], ["Ga", 0.3323, 0.164, 0.588], ["Ga", 0.4973, 0.4972, 0.5895], ["Ga", 0.662, 0.8256, 0.5936], ["Ga", 0.4989, 0.9987, 0.5898], ["Ga", 0.6629, 0.3337, 0.5902], ["Ga", 0.8339, 0.6691, 0.5911], ["Ga", 0.8324, 0.1656, 0.5848], ["N", 0.1686, 0.6671, 0.5743], ["N", 0.3333, 0.9962, 0.5755], ["N", 0.1654, 0.1636, 0.5744], ["N", 0.3297, 0.4997, 0.5749], ["N", 0.4981, 0.8301, 0.578], ["N", 0.4985, 0.3303, 0.5751], ["N", 0.6663, 0.667, 0.5766], ["N", 0.8295, 0.996, 0.5775], ["N", 0.6662, 0.1679, 0.5761], ["N", 0.8265, 0.4984, 0.5757], ["N", 0.9967, 0.8315, 0.5745], ["N", 0.9985, 0.3331, 0.5758], ["Ga", 0.1685, 0.6676, 0.5339], ["Ga", 0.3335, 0.9997, 0.5345], ["Ga", 0.1665, 0.1655, 0.5342], ["Ga", 0.3336, 0.5007, 0.5345], ["Ga", 0.5001, 0.8324, 0.5359], ["Ga", 0.4999, 0.3334, 0.5346], ["Ga", 0.6671, 0.667, 0.5356], ["Ga", 0.8326, 0.9973, 0.5351], ["Ga", 0.6656, 0.1675, 0.5344], ["Ga", 0.831, 0.5004, 0.5348], ["Ga", 0.9987, 0.8326, 0.5344], ["Ga", 0.0009, 0.334, 0.5339], ["N", 0.0, 0.5, 0.5212], ["N", 0.1667, 0.8333, 0.5212], ["N", 0.0, 0.0, 0.5212], ["N", 0.1667, 0.3333, 0.5212], ["N", 0.3333, 0.6667, 0.5212], ["N", 0.3333, 0.1667, 0.5212], ["N", 0.5, 0.5, 0.5212], ["N", 0.6667, 0.8333, 0.5212], ["N", 0.5, 0.0, 0.5212], ["N", 0.6667, 0.3333, 0.5212], ["N", 0.8333, 0.6667, 0.5212], ["N", 0.8333, 0.1667, 0.5212], ["Ga", 0.0, 0.5, 0.4801], ["Ga", 0.1667, 0.8333, 0.4801], ["Ga", 0.0, 0.0, 0.4801], ["Ga", 0.1667, 0.3333, 0.4801], ["Ga", 0.3333, 0.6667, 0.4801], ["Ga", 0.3333, 0.1667, 0.4801], ["Ga", 0.5, 0.5, 0.4801], ["Ga", 0.6667, 0.8333, 0.4801], ["Ga", 0.5, 0.0, 0.4801], ["Ga", 0.6667, 0.3333, 0.4801], ["Ga", 0.8333, 0.6667, 0.4801], ["Ga", 0.8333, 0.1667, 0.4801], ["N", 0.1667, 0.6667, 0.4667], ["N", 0.3333, 1.0, 0.4667], ["N", 0.1667, 0.1667, 0.4667], ["N", 0.3333, 0.5, 0.4667], ["N", 0.5, 0.8333, 0.4667], ["N", 0.5, 0.3333, 0.4667], ["N", 0.6667, 0.6667, 0.4667], ["N", 0.8333, 1.0, 0.4667], ["N", 0.6667, 0.1667, 0.4667], ["N", 0.8333, 0.5, 0.4667], ["N", 0.0, 0.8333, 0.4667], ["N", 1.0, 0.3333, 0.4667], ["Ga", 0.1667, 0.6667, 0.4256], ["Ga", 0.3333, 1.0, 0.4256], ["Ga", 0.1667, 0.1667, 0.4256], ["Ga", 0.3333, 0.5, 0.4256], ["Ga", 0.5, 0.8333, 0.4256], ["Ga", 0.5, 0.3333, 0.4256], ["Ga", 0.6667, 0.6667, 0.4256], ["Ga", 0.8333, 1.0, 0.4256], ["Ga", 0.6667, 0.1667, 0.4256], ["Ga", 0.8333, 0.5, 0.4256], ["Ga", 0.0, 0.8333, 0.4256], ["Ga", 1.0, 0.3333, 0.4256], ["N", 0.0, 0.5, 0.4121], ["N", 0.1667, 0.8333, 0.4121], ["N", 0.0, 0.0, 0.4121], ["N", 0.1667, 0.3333, 0.4121], ["N", 0.3333, 0.6667, 0.4121], ["N", 0.3333, 0.1667, 0.4121], ["N", 0.5, 0.5, 0.4121], ["N", 0.6667, 0.8333, 0.4121], ["N", 0.5, 0.0, 0.4121], ["N", 0.6667, 0.3333, 0.4121], ["N", 0.8333, 0.6667, 0.4121], ["N", 0.8333, 0.1667, 0.4121], ["Ga", 0.0, 0.5, 0.371], ["Ga", 0.1667, 0.8333, 0.371], ["Ga", 0.0, 0.0, 0.371], ["Ga", 0.1667, 0.3333, 0.371], ["Ga", 0.3333, 0.6667, 0.371], ["Ga", 0.3333, 0.1667, 0.371], ["Ga", 0.5, 0.5, 0.371], ["Ga", 0.6667, 0.8333, 0.371], ["Ga", 0.5, 0.0, 0.371], ["Ga", 0.6667, 0.3333, 0.371], ["Ga", 0.8333, 0.6667, 0.371], ["Ga", 0.8333, 0.1667, 0.371], ["N", 0.1667, 0.6667, 0.3576], ["N", 0.3333, 1.0, 0.3576], ["N", 0.1667, 0.1667, 0.3576], ["N", 0.3333, 0.5, 0.3576], ["N", 0.5, 0.8333, 0.3576], ["N", 0.5, 0.3333, 0.3576], ["N", 0.6667, 0.6667, 0.3576], ["N", 0.8333, 1.0, 0.3576], ["N", 0.6667, 0.1667, 0.3576], ["N", 0.8333, 0.5, 0.3576], ["N", 0.0, 0.8333, 0.3576], ["N", 1.0, 0.3333, 0.3576], ["H", 0.3333, 1.0, 0.3362], ["H", 0.1667, 0.1667, 0.3362], ["H", 0.3333, 0.5, 0.3362], ["H", 0.5, 0.8333, 0.3362], ["H", 0.6667, 0.6667, 0.3362], ["H", 0.6667, 0.1667, 0.3362], ["H", 0.8333, 0.5, 0.3362], ["H", 0.0, 0.8333, 0.3362], ["H", 1.0, 0.3333, 0.3362], ["Ga", 0.0011, 0.5051, 0.0009], ["Ga", 0.1673, 0.8417, 0.0015], ["Ga", 0.0023, 0.0065, 0.9991], ["Ga", 0.1652, 0.339, 0.0002], ["Ga", 0.3382, 0.665, 0.9987], ["Ga", 0.335, 0.1711, 0.0021], ["Ga", 0.505, 0.4977, 0.0004], ["Ga", 0.668, 0.831, 0.9996], ["Ga", 0.507, 0.9999, 0.9985], ["Ga", 0.6647, 0.3257, 0.0005], ["Ga", 0.8338, 0.6693, 0.9968], ["Ga", 0.8333, 0.1695, 0.002], ["N", 0.1727, 0.6735, 0.0128], ["N", 0.34, 0.0036, 0.0123], ["N", 0.1705, 0.1741, 0.0145], ["N", 0.3385, 0.501, 0.0135], ["N", 0.5014, 0.8321, 0.0126], ["N", 0.5022, 0.3334, 0.0147], ["N", 0.6693, 0.666, 0.0131], ["N", 0.8324, 0.9978, 0.0133], ["N", 0.6641, 0.1619, 0.0154], ["N", 0.8319, 0.5006, 0.012], ["N", 0.9973, 0.8349, 0.0135], ["N", 0.0017, 0.3402, 0.0149], ["Ga", 0.1681, 0.6676, 0.0542], ["Ga", 0.3352, 0.0006, 0.0543], ["Ga", 0.1667, 0.1678, 0.0548], ["Ga", 0.3339, 0.4998, 0.0543], ["Ga", 0.5003, 0.8333, 0.054], ["Ga", 0.5004, 0.3336, 0.0551], ["Ga", 0.6677, 0.6667, 0.0541], ["Ga", 0.8333, 0.9991, 0.0542], ["Ga", 0.666, 0.1657, 0.0552], ["Ga", 0.833, 0.5005, 0.0538], ["Ga", 0.9983, 0.8332, 0.0542], ["Ga", 0.0005, 0.3343, 0.0551], ["N", 0.0, 0.5, 0.068], ["N", 0.1667, 0.8333, 0.068], ["N", 0.0, 0.0, 0.068], ["N", 0.1667, 0.3333, 0.068], ["N", 0.3333, 0.6667, 0.068], ["N", 0.3333, 0.1667, 0.068], ["N", 0.5, 0.5, 0.068], ["N", 0.6667, 0.8333, 0.068], ["N", 0.5, 0.0, 0.068], ["N", 0.6667, 0.3333, 0.068], ["N", 0.8333, 0.6667, 0.068], ["N", 0.8333, 0.1667, 0.068], ["Ga", 0.0, 0.5, 0.1091], ["Ga", 0.1667, 0.8333, 0.1091], ["Ga", 0.0, 0.0, 0.1091], ["Ga", 0.1667, 0.3333, 0.1091], ["Ga", 0.3333, 0.6667, 0.1091], ["Ga", 0.3333, 0.1667, 0.1091], ["Ga", 0.5, 0.5, 0.1091], ["Ga", 0.6667, 0.8333, 0.1091], ["Ga", 0.5, 0.0, 0.1091], ["Ga", 0.6667, 0.3333, 0.1091], ["Ga", 0.8333, 0.6667, 0.1091], ["Ga", 0.8333, 0.1667, 0.1091], ["N", 0.1667, 0.6667, 0.1225], ["N", 0.3333, 1.0, 0.1225], ["N", 0.1667, 0.1667, 0.1225], ["N", 0.3333, 0.5, 0.1225], ["N", 0.5, 0.8333, 0.1225], ["N", 0.5, 0.3333, 0.1225], ["N", 0.6667, 0.6667, 0.1225], ["N", 0.8333, 1.0, 0.1225], ["N", 0.6667, 0.1667, 0.1225], ["N", 0.8333, 0.5, 0.1225], ["N", 0.0, 0.8333, 0.1225], ["N", 1.0, 0.3333, 0.1225], ["Ga", 0.1667, 0.6667, 0.1636], ["Ga", 0.3333, 1.0, 0.1636], ["Ga", 0.1667, 0.1667, 0.1636], ["Ga", 0.3333, 0.5, 0.1636], ["Ga", 0.5, 0.8333, 0.1636], ["Ga", 0.5, 0.3333, 0.1636], ["Ga", 0.6667, 0.6667, 0.1636], ["Ga", 0.8333, 1.0, 0.1636], ["Ga", 0.6667, 0.1667, 0.1636], ["Ga", 0.8333, 0.5, 0.1636], ["Ga", 0.0, 0.8333, 0.1636], ["Ga", 1.0, 0.3333, 0.1636], ["N", 0.0, 0.5, 0.1771], ["N", 0.1667, 0.8333, 0.1771], ["N", 0.0, 0.0, 0.1771], ["N", 0.1667, 0.3333, 0.1771], ["N", 0.3333, 0.6667, 0.1771], ["N", 0.3333, 0.1667, 0.1771], ["N", 0.5, 0.5, 0.1771], ["N", 0.6667, 0.8333, 0.1771], ["N", 0.5, 0.0, 0.1771], ["N", 0.6667, 0.3333, 0.1771], ["N", 0.8333, 0.6667, 0.1771], ["N", 0.8333, 0.1667, 0.1771], ["Ga", 0.0, 0.5, 0.2182], ["Ga", 0.1667, 0.8333, 0.2182], ["Ga", 0.0, 0.0, 0.2182], ["Ga", 0.1667, 0.3333, 0.2182], ["Ga", 0.3333, 0.6667, 0.2182], ["Ga", 0.3333, 0.1667, 0.2182], ["Ga", 0.5, 0.5, 0.2182], ["Ga", 0.6667, 0.8333, 0.2182], ["Ga", 0.5, 0.0, 0.2182], ["Ga", 0.6667, 0.3333, 0.2182], ["Ga", 0.8333, 0.6667, 0.2182], ["Ga", 0.8333, 0.1667, 0.2182], ["N", 0.1667, 0.6667, 0.2316], ["N", 0.3333, 1.0, 0.2316], ["N", 0.1667, 0.1667, 0.2316], ["N", 0.3333, 0.5, 0.2316], ["N", 0.5, 0.8333, 0.2316], ["N", 0.5, 0.3333, 0.2316], ["N", 0.6667, 0.6667, 0.2316], ["N", 0.8333, 1.0, 0.2316], ["N", 0.6667, 0.1667, 0.2316], ["N", 0.8333, 0.5, 0.2316], ["N", 0.0, 0.8333, 0.2316], ["N", 1.0, 0.3333, 0.2316], ["H", 0.3333, 1.0, 0.253], ["H", 0.1667, 0.1667, 0.253], ["H", 0.3333, 0.5, 0.253], ["H", 0.5, 0.8333, 0.253], ["H", 0.6667, 0.6667, 0.253], ["H", 0.6667, 0.1667, 0.253], ["H", 0.8333, 0.5, 0.253], ["H", 0.0, 0.8333, 0.253], ["H", 1.0, 0.3333, 0.253], ["O", 0.4898, 0.2121, 0.8255], ["O", 0.2082, 0.4661, 0.7792], ["N", 0.8387, 0.6345, 0.7603], ["O", 0.1759, 0.0173, 0.9159], ["O", 0.1693, 0.3078, 0.6252], ["O", 0.6577, 0.2847, 0.8675], ["N", 0.7773, 0.2419, 0.8205], ["N", 0.3385, 0.6422, 0.9574], ["N", 0.4348, 0.0413, 0.8926], ["N", 0.4505, 0.1772, 0.6871], ["O", 0.816, 0.3056, 0.6914], ["Si", 0.3001, 0.4139, 0.6999], ["Si", 0.5404, 0.3597, 0.7023], ["N", 0.9157, 0.7785, 0.8301], ["O", 0.5689, 0.0993, 0.7317], ["Si", 0.4948, 0.046, 0.7017], ["O", 0.309, 0.9096, 0.7708], ["Al", 0.1689, 0.0594, 0.759], ["O", 0.5481, 0.9818, 0.958], ["Si", 0.3863, 0.3091, 0.7552], ["N", 0.6112, 0.2614, 0.9633], ["N", 0.691, 0.5462, 0.8266], ["O", 0.6421, 0.327, 0.6304], ["Si", 0.1662, 0.0382, 0.9484], ["Si", 0.825, 0.1556, 0.8957], ["Si", 0.3975, 0.3396, 0.8917], ["Si", 0.5741, 0.2072, 0.8962], ["Al", 0.9992, 0.6477, 0.7443], ["Si", 0.2474, 0.1224, 0.6922], ["Si", 0.8381, 0.6184, 0.8483], ["O", 0.3521, 0.8997, 0.7051], ["N", 0.344, 0.3512, 0.8187], ["Al", 0.2458, 0.9325, 0.8965], ["Al", 0.0527, 0.2399, 0.6548], ["O", 0.3066, 0.3647, 0.9154], ["O", 0.2055, 0.7893, 0.8692], ["Si", 0.9775, 0.8991, 0.7125], ["Si", 0.1637, 0.987, 0.6387], ["N", 0.7761, 0.3621, 0.7658], ["N", 0.9907, 0.4951, 0.7254], ["Si", 0.074, 0.8684, 0.8126], ["Al", 0.1853, 0.8262, 0.692], ["O", 0.1412, 0.8304, 0.626], ["O", 0.155, 0.6571, 0.7619], ["N", 0.5388, 0.4136, 0.7732], ["O", 0.1973, 0.4296, 0.7209], ["O", 0.3959, 0.748, 0.7954], ["Si", 0.1163, 0.6619, 0.845], ["O", 0.6182, 0.67, 0.9144], ["Si", 0.9026, 0.1773, 0.8126], ["N", 0.58, 0.0919, 0.7887], ["Al", 0.6249, 0.6384, 0.877], ["O", 0.0148, 0.544, 0.6226], ["Al", 0.7141, 0.4956, 0.6498], ["Al", 0.6612, 0.9898, 0.6474], ["Si", 0.5839, 0.1289, 0.8233], ["N", 0.4793, 0.4842, 0.6279], ["N", 0.134, 0.0521, 0.7197], ["Al", 0.9902, 0.1912, 0.9481], ["O", 0.3064, 0.2073, 0.8719], ["N", 0.8575, 0.1283, 0.6551], ["Al", 0.552, 0.7603, 0.8043], ["O", 0.8778, 0.5348, 0.6669], ["Si", 0.1592, 0.5299, 0.9482], ["Al", 0.5279, 0.4012, 0.8123], ["Si", 0.8574, 0.796, 0.7672], ["N", 0.8312, 0.6763, 0.9555], ["N", 0.5156, 0.4762, 0.959], ["Si", 0.7437, 0.7205, 0.8198], ["Al", 0.3266, 0.3199, 0.6406], ["Al", 0.4933, 0.8035, 0.9404], ["N", 0.1517, 0.7537, 0.8143], ["Si", 0.2141, 0.3413, 0.797], ["O", 0.6299, 0.7732, 0.9605], ["O", 0.1538, 0.5227, 0.9148], ["N", 0.5116, 0.3067, 0.9124], ["Al", 0.8691, 0.0602, 0.7465], ["Al", 0.4958, 0.1651, 0.6459], ["Si", 0.7911, 0.1482, 0.6867], ["Al", 0.2258, 0.6765, 0.8956], ["N", 0.9215, 0.2844, 0.8719], ["O", 0.4169, 0.7849, 0.9047], ["Al", 0.1368, 0.4921, 0.7482], ["Si", 0.0006, 0.6497, 0.6438], ["N", 0.6753, 0.4131, 0.7231], ["Si", 0.5016, 0.3079, 0.9474], ["Al", 0.4583, 0.0595, 0.7613], ["O", 0.1454, 0.7609, 0.9174], ["Al", 0.0183, 0.7183, 0.9441], ["N", 0.137, 0.6673, 0.6699], ["O", 0.5827, 0.4537, 0.674], ["O", 0.0437, 0.5727, 0.9613], ["N", 0.3253, 0.1458, 0.6284], ["Al", 0.0867, 0.3732, 0.8547], ["Si", 0.748, 0.2223, 0.7832], ["Al", 0.4837, 0.6329, 0.6458], ["Si", 0.2608, 0.7661, 0.787], ["O", 0.0825, 0.4172, 0.665], ["Si", 0.2275, 0.5785, 0.6605], ["O", 0.9442, 0.1523, 0.9143], ["Si", 0.6984, 0.4642, 0.7581], ["N", 0.2198, 0.2406, 0.7696], ["N", 0.7133, 0.7732, 0.7881], ["Al", 0.7082, 0.9439, 0.8502], ["N", 0.7019, 0.9873, 0.886], ["N", 0.1893, 0.9727, 0.6723], ["N", 0.0418, 0.0646, 0.9617], ["N", 0.848, 0.674, 0.6318], ["N", 0.6284, 0.7541, 0.8411], ["N", 0.6577, 0.8194, 0.6357], ["O", 0.3255, 0.646, 0.6304], ["O", 0.332, 0.1773, 0.9607], ["N", 0.2271, 0.2604, 0.6758], ["Si", 0.6839, 0.1631, 0.9491], ["Al", 0.9805, 0.4778, 0.6869], ["Si", 0.67, 0.6543, 0.945], ["O", 0.1426, 0.8838, 0.9633], ["O", 0.8593, 0.129, 0.715], ["N", 0.8682, 0.8974, 0.7388], ["O", 0.0388, 0.7802, 0.7164], ["N", 0.8634, 0.1594, 0.7766], ["N", 0.4037, 0.3655, 0.7192], ["N", 0.0725, 0.2909, 0.8207], ["N", 0.3587, 0.5591, 0.6764], ["N", 0.7061, 0.1965, 0.9146], ["Al", 0.8263, 0.3539, 0.8536], ["O", 0.7863, 0.6448, 0.8783], ["Al", 0.3409, 0.4607, 0.9452], ["O", 0.843, 0.0289, 0.8275], ["N", 0.0153, 0.9907, 0.6296], ["Al", 0.8027, 0.3552, 0.7277], ["N", 0.942, 0.5476, 0.8501], ["O", 0.478, 0.4788, 0.8734], ["Al", 0.8524, 0.845, 0.6473], ["O", 0.1884, 0.015, 0.8266], ["N", 0.0342, 0.9, 0.7792], ["O", 0.5536, 0.9891, 0.8429], ["O", 0.5357, 0.0351, 0.6284], ["Al", 0.3105, 0.1845, 0.8359], ["O", 0.1853, 0.5651, 0.858], ["N", 0.15, 0.3752, 0.9606], ["O", 0.3661, 0.1473, 0.7526], ["N", 0.8331, 0.1876, 0.9639], ["N", 0.6158, 0.0381, 0.6807], ["Al", 0.5196, 0.9456, 0.8827], ["O", 0.893, 0.8593, 0.6829]]}, "definitions": "The barrier for holes is the channel's valence edge less the insulator's, and that for electrons is the insulator's conduction edge less the channel's. By our own rule, the glass's valence edge passes over one filled level for every 20 anions, which in oxides usually puts it 0.2 to 0.7 eV under the highest, and with nitrogen can put it further. Its conduction edge passes over up to as many empty levels that are spread over fewer than ten atoms.", "run_times": ["r²SCAN and HSE06 on the channel's crystal (4 atoms): 11 s on 16 vCPUs (Intel Xeon).", "melt, quench and vibrations of the glass with PET-MAD, 6 runs (125 atoms): 3,149 to 3,242 s each on 4 vCPUs (AMD EPYC).", "r²SCAN relaxation of the glass in the DFT code, 6 runs (125 atoms): 119 to 479 s each on 16 vCPUs (AMD EPYC).", "levels of the glass in the DFT code, once with HSE06 and twice with dielectric-dependent PBE0, 6 runs (125 atoms): 176 to 347 s each on 16 vCPUs (AMD EPYC, Intel Xeon).", "melt and quench of the insulator on the channel with PET-MAD, 10 runs (314 atoms): 801 to 1,731 s each on 16 vCPUs (AMD EPYC, Intel Xeon).", "r²SCAN relaxation of the stack in the DFT code, 10 runs (404 atoms): 348 to 858 s each on 16 vCPUs (AMD EPYC)."]}